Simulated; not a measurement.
{"formula": "RbSnS3", "space_group": "P-1", "property": "Mössbauer parameters", "of": {"nucleus": "119Sn"}, "method": {"name": "r²SCAN+rVV10", "program": "dft", "known_error": "In our tests its isomer shifts missed 27 measured ones by 0.12 mm/s on average, and its splittings were typically a quarter off, and too large for tin(II)."}, "notes": ["The parameters are for atoms at rest. Velocities are for the γ ray of 23.87 keV. The splitting has the sign of eQVzz, for the excited level's tabulated quadrupole moment Q of −132 mb (Stone, IAEA, INDC(NDS)-0833, 2021).", "The isomer shift is against CaSnO₃ or SnO₂, from the density at the nucleus by a straight line that is fitted to the measured shifts of 27 sites. How well it ranks similar crystals hasn't been tested.", "Spin–orbit coupling is left out, which can move the gradients at and beside Sn. In our tests it moved some heavy elements' by next to nothing, and Bi's in Bi₂Se₃ by over half.", "The remaining notes are on the crystal's structure and ground state.", "The gap in r²SCAN+rVV10 is typically 20 to 30% too narrow, by our tests."], "values": {"sites": {"Sn": {"isomer_shift_mm_per_s": 1.23, "quadrupole_splitting_mm_per_s": 0.45, "Vzz_1e21_V_per_m2": -5.34, "asymmetry": 0.33, "Vzz_axis": "at 44° to its shortest bond (to S)"}}}, "structure": {"cell": {"a": 6.694, "b": 6.616, "c": 7.761, "alpha": 94.58, "beta": 115.9, "gamma": 109.68}, "sites": [["Rb", "2i", 0.2385, 0.1875, 0.3652], ["Sn", "2i", 0.2249, 0.5227, 0.9247], ["S", "2i", 0.1723, 0.6212, 0.6077], ["S", "2i", 0.2358, 0.6933, 0.2195], ["S", "2i", 0.3266, 0.205, 0.9451]], "relaxed_in": "r²SCAN+rVV10", "starting_structure": "a calculated one, made by putting other elements into a structure from the Materials Project or the Crystallography Open Database and relaxing it with the learned potential PET-OMat"}, "ground_state": {"method": "r²SCAN+rVV10", "program": "dft", "energy_above_hull_meV_per_atom": 9, "magnetic_order": "none"}, "notes_on_the_results": {"notes": ["By Löwdin's projections, Sn's valence shell holds 1.17 s and 1.99 p electrons, of which the p orbital along the axis of Vzz holds 0.67 electrons, and the two across it 0.66 each on average. These counts move charge from anions to cations, so they compare only between sites with like neighbours, and to about 0.03 electron. In our tests an imbalance of under 0.2 electron followed the gradient poorly. In a few test crystals an s electron was worth about +3.6 mm/s of shift, and a p electron −0.4."]}, "run_times": {"this_property": ["r²SCAN+rVV10 single point with electric field gradients (10 atoms, 150 k-points): 9 s on 16 vCPUs (Intel Xeon).", "r²SCAN+rVV10 single point (10 atoms, 150 k-points): 17 s on 16 vCPUs (Intel Xeon).", "Together these used 6.9 vCPU-minutes."]}}